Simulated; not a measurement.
{"formula": "PdRuTe4", "space_group": "P2_1/c", "property": "plasma frequency and Fermi velocity", "method": {"name": "r²SCAN", "program": "The DFT code and BoltzTraP2 26.3.1", "known_error": "In our tests on 28 metals, its plasma frequencies missed the measured ones by 13% in the median and were mostly too high, most of all in the magnets Fe and FeSn, at 1.7 and 2.6 times the measured."}, "notes": ["BoltzTraP2 interpolated the bands from 1486 irreducible k-points. The sums over the Fermi surface are at 300 K, without spin–orbit coupling. The plasma frequency is Drude's, unscreened. All electrons are taken to have one mean free path λ, which isn't calculated. Correlations that make electrons heavier are left out."], "values": {"plasma_frequency_eV": 2.87, "rms_fermi_velocity_1e5_m_per_s": 3.23, "resistivity_times_mean_free_path_1e-16_ohm_m2": 20.7, "lowest_plasma_frequency_eV": 2.48, "highest_plasma_frequency_eV": 3.05, "resistivity_times_mean_free_path_along_best_axis_1e-16_ohm_m2": 18.2, "resistivity_times_mean_free_path_along_worst_axis_1e-16_ohm_m2": 25.4}, "structure": {"cell": {"a": 6.566, "b": 6.585, "c": 6.545, "beta": 90.88}, "sites": [["Pd", "2a", 0, 0, 0], ["Ru", "2d", 0.5, 0, 0.5], ["Te", "4e", 0.1353, 0.1236, 0.3807], ["Te", "4e", 0.3833, 0.6322, 0.3659]], "relaxed_in": "r²SCAN", "starting_structure": "a calculated one from the Alexandria database"}, "ground_state": {"method": "r²SCAN", "program": "dft", "energy_above_hull_meV_per_atom": 54, "magnetic_order": "none"}, "notes_on_the_results": {"notes": ["The plasma frequency is 3.05 eV along b, 3.04 at 14° from [101] and 2.48 at 14° from [10−1], with a root mean square of 2.87. On their own k-mesh, these sums have 0.71 states per eV and atom at the Fermi level.", "The resistivity times λ is 18.2 × 10⁻¹⁶ Ω m² along b, 19.6 at 12° from [101] and 25.4 at 12° from [10−1], with a harmonic mean of 20.7."]}, "run_times": {"this_property": ["r²SCAN single point with band energies, 8 runs (12 atoms, 144 k-points): from 21 s (bands at 78 k-points) to 54 s (bands at 743 k-points) on 16 vCPUs (Intel Xeon), summing to 5.0 min.", "BoltzTraP2, band interpolation and Boltzmann transport, 4 runs (12 atoms, 4 bands): from 2 s (78 irreducible k-points) to 8 s (1,486 irreducible k-points) on 4 vCPUs (Intel Xeon), summing to 15 s.", "Together these used 80 vCPU-minutes."]}}